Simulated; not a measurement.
{"film": "amorphous Ga–Zn oxide (Ga:Zn = 1:5)", "defect": "one added H", "method": "Plane-wave PAW DFT in VASP 6.6.1, with the potentials In_d, Ga_d_GW, Zn, O and H, at 450 eV, in a periodic amorphous cell of about 72 metal atoms, made self-consistent at the one k-point (¼, ¼, ¼). Each run begins with a rough one in PBEsol, which in a charged cell gives a BRMIX warning, as it starts from neutral atoms. Every run is a single point at a structure that r²SCAN relaxed in our DFT code, in a cell that a learned potential had quenched. A defect's structure is a minimum from a search about one site. It needn't be the lowest there, nor its charge the stable one. The cell has one defect for about 100 O, and a uniform background cancels any charge. Its O are matched to the perfect film's by the least movement, which also names any vacant site, and a distance from the defect is from the nearest of that site and its H. r²SCAN and LAK are meta-GGAs, and HSE06 is a screened hybrid. A shift is a core electron's binding energy, as XPS sees it, less its element's mean in the perfect cell. An initial-state shift has no hole, and is that of the depth of r²SCAN's 1s level, for the metals too. A shift with the hole comes from the cost in total energy of taking an electron from one atom's O 1s, In 3d, Ga 2p or Zn 2p shell and out of the cell, while the valence electrons relax, without spin, and the atoms and the other core electrons are held. That cost less the 1s level's depth is set against its mean over eight O, or two atoms of that metal, drawn at random from the perfect cell, and the difference is added to the initial-state shift. A defect's cell is aligned with the perfect one on the levels of the half of the atoms that lie furthest from the defect. The atoms described are any hydroxyl's O, the nearest metal to any H on metal and, where electrons are trapped, the nearby metal or pair of metals whose spheres gain most s electrons in r²SCAN. Beside an H, those must also match the metals that hold the electrons in our DFT code. If that leaves no O or no metal, the most changed one is added, which is that within 4 Å whose 1s level the defect moves most, up or down. In, Ga and Zn count as bonded to O within 2.65, 2.35 and 2.5 Å, and to H within 2.45, 2.2 and 2.25, and H to O within 1.3.", "film's_making": "The film is modelled by 7 cubic, periodic and stoichiometric cells of 150 atoms, with no surface and no hydrogen of their own. A learned potential cooled each from a melt, at 30 K/ps from 1,900 to 700 K, at no pressure. Most compositions were cooled more slowly, but those like this one then tend to crystallise. 1 more of this film's cells was dropped for beginning to crystallise. r²SCAN relaxed the cells to zero pressure, though a cube keeps a shear stress of about 1 GPa, and aged them: it put a vacancy (neutral, and +2) or a proton at each O, or a hydride beside each metal atom, relaxed, undid that and relaxed again, and kept any form that was over 0.04 eV lower with no O–O or metal–metal bond. A wider search can still find lower ones. A sputtered or ALD film isn't made so, and its structure may differ.", "known_errors": "An initial-state shift can have the wrong sign beside a defect: in our first 450 or so defects, r²SCAN's hole added 0.4 to 1.0 eV at a hydroxyl, and took 0.3 to 1.0 eV from a metal with trapped electrons, 0.2 ± 0.1 from a hydride's metal and 0.1 ± 0.2 from an O beside a vacancy. Beside a charged defect that was alone, with no free carriers, the shifts would be roughly 0.2 eV higher for each positive charge and lower for each negative one, which can be 100% of them, and that isn't added. The few drawn atoms leave the zero of the shifts with a hole unsure by about 0.04 eV, or 8% of a shift of 0.5 eV. In five defects' cells, a cutoff of 600 eV or four k-points moved r²SCAN's shifts by at most 0.01 eV, or 2% of their mean size. Between gases, such shifts were within about 5% of those of PySCF with all electrons, though each metal had only two or three gases. No larger cell was tried, and no second code has repeated a film.", "lab_check": "Against hydroxyls' measured O 1s shifts in eight crystalline hydroxides and oxyhydroxides, r²SCAN's were 14% (0.16 eV) off on average, mostly too small, which passes our bar of 25%. LAK's and HSE06's were 12% off. In amorphous InGaZnO₄, ZnGa₂O₄ and ZnAl₂O₄, seven separations of O 1s from a metal's line, less the same in that metal's own oxide, were 92% (0.23 eV) off in r²SCAN, which misses that bar, though the sources themselves scatter by 0.1 to 0.3 eV. The shifts of metal–metal bonds in GaSe and InSe had the right sign and were 33% too small, but are too few for a test. No shift at a vacancy or a hydride was checked.", "series": "XPS shifts: added H atoms in amorphous Ga–Zn oxide (Ga:Zn = 1:5)", "cell": {"name": "cell 5, site 116, from a search of the whole cell", "atoms_with_no_defect": "Ga12 Zn60 O78", "side_Å": 12.34, "film's_density_g/cm³": 5.27}, "charge": "−1", "hydrogen_is": "a hydroxyl", "atoms_within_4_Å_of_the_defect_or_described_below,_by_their_numbers_in_this_cell,_xyz_in_Å": "H 150: 0.00 0.00 0.00; O 127: 0.54 -0.65 0.48; O 143: -1.73 1.17 0.17; Zn 25: -0.70 -2.30 0.25; Zn 28: -0.11 2.41 -0.78; O 98: 0.14 1.16 -2.30; Zn 37: 0.85 0.06 2.45; Zn 21: 2.57 -0.54 0.11; O 102: -1.48 -1.75 -1.56; Zn 43: -2.74 -0.49 -0.51; O 130: -2.29 -1.33 1.18; Zn 27: -2.09 0.50 2.08; Zn 34: -1.30 -0.19 -2.73; Zn 68: 1.96 0.32 -2.43; O 116: 2.35 -1.50 -1.72; O 112: 2.63 0.57 1.88; O 100: -0.55 1.25 3.17; O 91: 0.66 -1.70 3.14; O 147: 3.41 0.92 -1.17; O 124: 1.66 3.33 -0.67; O 78: 0.52 -3.75 -0.41; Zn 36: -0.03 3.01 2.42; Zn 63: -2.84 2.66 -0.24; Zn 20: -1.02 4.59 0.99", "about_this_form": ["Unlike most, this form came from a search of the whole cell, and its H lies within 3.5 Å of the site.", "In r²SCAN this form's highest filled level lies over the conduction edge or within 0.3 eV of it, so in a larger cell the band may take its electrons.", "Its H is bonded as at charge +1, and metals nearby trap the two further electrons. Except in Ga-rich films with no In, such forms nearly always lie over their site's form at +1 in HSE06, even with the Fermi level at the conduction edge.", "The film doesn't go back once this defect is undone, so its changes include a lasting rearrangement."], "atoms": [{"line": "O 1s of atom 127", "is": "a hydroxyl's O", "neighbours_(and_how_many_O_each_metal_has)": "Zn at 2.07 Å (5 O), Zn at 2.07 Å (5 O), Zn at 2.11 Å (4 O); H at 0.969 Å", "from_the_defect_Å": 0.97, "in_the_perfect_film": "Zn at 1.96 Å (4 O), Zn at 1.98 Å (4 O), Zn at 2.00 Å (5 O), Zn at 2.01 Å (4 O)", "moved_from_there_Å": 0.26, "initial-state_shift_in_r²SCAN_eV": 0.47, "of_which_the_change_from_the_perfect_film_eV": 0.92, "shift_with_the_hole_eV": {"r²SCAN": 1.08, "LAK": 1.23, "HSE06": 1.08}}, {"line": "Zn 2p of atom 36", "is": "a metal with a share of the trapped electrons", "neighbours": "O at 1.96 and 1.98 Å; nearest metal Zn at 2.35 Å", "from_the_defect_Å": 3.87, "in_the_perfect_film": "O at 1.88, 1.96, 2.06 and 2.27 Å; nearest metal Zn at 2.64 Å", "moved_from_there_Å": 1.35, "s_electrons_gained_in_r²SCAN": 0.15, "initial-state_shift_in_r²SCAN_eV": 0.96, "of_which_the_change_from_the_perfect_film_eV": 1.0, "shift_with_the_hole_eV": {"r²SCAN": 0.11, "LAK": 0.08, "HSE06": 0.03}}, {"line": "Zn 2p of atom 20", "is": "a metal with a share of the trapped electrons", "neighbours": "O at 1.97, 2.00 and 2.00 Å; nearest metal Zn at 2.35 Å", "from_the_defect_Å": 4.81, "in_the_perfect_film": "O at 1.90, 1.98, 1.99 and 2.07 Å; nearest metal Zn at 2.92 Å", "moved_from_there_Å": 0.37, "s_electrons_gained_in_r²SCAN": 0.09, "initial-state_shift_in_r²SCAN_eV": 0.48, "of_which_the_change_from_the_perfect_film_eV": 0.9, "shift_with_the_hole_eV": {"r²SCAN": -0.32, "LAK": -0.38, "HSE06": -0.42}}], "other_atoms_within_4_Å": {"columns": "the atom (and its neighbours), its distance from the defect in Å, its initial-state shift in r²SCAN, and the change in that from the perfect film, in eV", "rows": ["O 143 (Zn4) 2.10 0.13 0.17", "Zn 25 (5 O, was 4 O) 2.41 -0.10 0.06", "Zn 28 (4 O) 2.53 0.53 1.16", "O 98 (Zn4) 2.58 0.47 0.40", "Zn 37 (4 O) 2.59 -0.20 -0.05", "Zn 21 (5 O) 2.63 -0.25 0.11", "O 102 (Zn4) 2.77 -0.13 -0.13", "Zn 43 (4 O) 2.83 0.24 -0.07", "O 130 (Zn4) 2.90 -0.07 0.04", "Zn 27 (4 O) 2.98 0.47 0.14", "Zn 34 (4 O) 3.03 0.15 0.18", "Zn 68 (4 O) 3.14 0.11 0.34", "O 116 (GaZn3) 3.28 0.03 -0.03", "O 112 (Zn4, was Zn5) 3.28 -0.31 -0.33", "O 100 (Zn4) 3.45 0.48 0.41", "O 91 (Zn3) 3.63 -0.74 -0.26", "O 147 (GaZn3, was GaZn2) 3.72 0.34 0.73", "O 124 (GaZn3, was Zn3) 3.78 0.21 1.13", "O 78 (GaZn3) 3.80 -0.05 -0.39", "Zn 63 (4 O) 3.90 0.18 0.35"]}, "initial-state_shifts_in_r²SCAN_of_the_cell's_77_O_other_than_a_hydroxyl's": {"mean_change_from_the_perfect_film_of_the_11_within_4_Å_eV": 0.16, "greatest_eV": {"here": 0.85, "at_the_same_sites_in_the_perfect_film": 0.86}, "number_over_+0.8_eV": {"here": 1, "at_the_same_sites_in_the_perfect_film": 2}}, "rough_addition_to_the_shifts_beside_the_defect_if_it_were_alone,_with_no_background_or_free_carriers,_as_a_point_charge_in_the_film's_calculated_static_permittivity_eV": -0.25, "mean_seconds_for_one_hole_on_16_vCPUs,_with_the_last_two_starting_from_r²SCAN's_orbitals": {"the start in PBEsol": 153, "r²SCAN": 216, "LAK": 242, "HSE06": 1722}, "run_times": ["r²SCAN ground state, with core levels and field gradients, in VASP, 2 runs (150 to 151 atoms): 395 to 421 s each on 16 vCPUs (AMD EPYC).", "single points with a core hole in r²SCAN, then LAK, then HSE06, in VASP, 3 runs (151 atoms): 2,158 to 2,671 s each on 16 vCPUs (AMD EPYC, Intel Xeon).", "LAK ground state, with core levels and field gradients, in VASP (151 atoms): 442 s on 16 vCPUs (AMD EPYC).", "HSE06 ground state, with core levels and field gradients, in VASP (151 atoms): 2,738 s on 16 vCPUs (Intel Xeon)."]}